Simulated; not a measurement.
{"formula": "ReH6Cl12", "space_group": "P-1", "property": "magnetic ground state among collinear orders", "method": {"name": "r²SCAN+rVV10", "program": "dft", "known_error": "On insulators without a U in our tests, it told rightly whether a magnet has a net moment or is an antiferromagnet in 124 of 135, missed measured ordered moments by 0.4 μB on average, and gave an order to 9 of 22 that really have none. Its competing phases and elements may have used any of our builds. Put on one zero, their energies agreed within 0.13 meV per atom in nine of ten, but about one magnetic run in fifty ended in another state."}, "notes": ["The moments are spins alone, and a site's is that within a sphere whose radius is about 0.4 of its atom's shortest bond. That holds only a third to three quarters of a 4d or 5d ion's spin.", "A label such as Cl2 counts that element's sites, in the structure's order.", "The values with spin–orbit coupling rest on a further run, with no atom moved and the spins started along c. All the others leave it out.", "Without a U, the gap in r²SCAN+rVV10 of a compound with moments on an open d shell can be several times too narrow.", "The magnetic orders were compared without spin–orbit coupling, which is strong on Re, and can change which is lowest."], "caution": "Some of these results are doubtful; see the notes after them.", "values": {"magnetic_order": "ferromagnetic", "kind_of_order_is_decided_in_this_method": false, "net_moment_μB_per_formula_unit": 1.0, "magnetisation_T": 0.029, "site_moments_μB": {"Re": 0.59, "Cl2": 0.04}, "with_spin_orbit": {"sizes_of_spin_moments_μB": {"Re": 0.57}, "net_spin_moment_μB_per_formula_unit": 0.95}, "without_it_on_the_same_k_points": {"sizes_of_spin_moments_μB": {"Re": 0.59}, "net_spin_moment_μB_per_formula_unit": 1.0}, "list_of_orders_from_another_structure_or_filling": [{"order": "parallel spins", "energy_meV_per_magnetic_atom": 0}, {"order": "spins opposed in none of the Re–Re pairs at 6.17 Å, none at 7.48 Å and all at 8.99 Å", "energy_meV_per_magnetic_atom": 0.2}, {"order": "spins opposed in none of the Re–Re pairs at 6.17 Å, all at 7.48 Å and none at 8.99 Å", "energy_meV_per_magnetic_atom": 1.2}, {"order": "spins opposed in all of the Re–Re pairs at 6.17 Å, none at 7.48 Å and none at 8.99 Å", "energy_meV_per_magnetic_atom": 11.6}]}, "structure": {"cell": {"a": 6.17, "b": 7.478, "c": 8.993, "alpha": 105.18, "beta": 97.29, "gamma": 93.75}, "sites": [["Re", "1a", 0, 0, 0], ["H", "2i", 0.0631, 0.7926, 0.4918], ["H", "2i", 0.2947, 0.6876, 0.2658], ["H", "2i", 0.3702, 0.4075, 0.6369], ["Cl", "2i", 0.1124, 0.7431, 0.8411], ["Cl", "2i", 0.1272, 0.179, 0.8521], ["Cl", "2i", 0.2374, 0.3861, 0.5069], ["Cl", "2i", 0.2515, 0.8845, 0.4945], ["Cl", "2i", 0.3349, 0.0566, 0.1526], ["Cl", "2i", 0.3708, 0.5595, 0.163]], "relaxed_in": "r²SCAN+rVV10", "starting_structure": "a calculated one from the Alexandria database"}, "ground_state": {"method": "r²SCAN+rVV10", "program": "dft", "energy_above_hull_meV_per_atom": 21}, "notes_on_the_results": {"notes": ["By their coarse meshes of k-points, the list's energies can be several meV off.", "The runs in the list of orders had another structure, spin state or filling of the orbitals than the ground state, so their energies don't measure the coupling of its spins.", "The crystal's relaxation began in space group R-3 with 19 atoms in the primitive cell, and didn't keep that symmetry.", "The magnetic order is undecided, since the lowest states are too close to rank with confidence. One of them has opposed spins and no net moment, and the values are for another.", "This is the lowest state found from 16 collinear starts. The list's distances and energies, per Re, are from rougher runs with fewer k-points, on one structure close to the final one. With the two compared states relaxed and with the full k-points, the best other state lies 0.2 meV per Re higher. The list leaves out further states, from +11.8 up.", "The starting structure's symmetry leaves electrons in a partly filled degenerate level, so strains that split it were tried too, and led to this state.", "Parallel spins gain 179 meV per Re on leaving the crystal's symmetry, under which the electrons share a degenerate level's orbitals equally. That comes from filling some of those orbitals rather than others, together with the distortion, and mostly from the filling if the atoms hardly move."]}}